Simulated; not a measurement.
{"series": "Permittivity and gap: perovskite SrMO₃, stress-free", "what_changes": "M", "about": "These values are gathered from the members' own records, and the series may have further members that aren't given here. A pair of members is compared in the methods that have both. The methods disagree on it if two put it in opposite orders, each by more than any stated margin, and it's otherwise too close to tell if one is within that margin. Signs are counted likewise. A percentage is null where the mean size is within the margin. Agreement between methods doesn't show that they're right.", "quantities": [{"quantity": "1000 over the mean static permittivity", "methods_and_checks": [{"for": ["Ce", "Ge", "Hf", "Sn", "Zr"], "about": "DFT in VASP at 0 K, in small ordered cells, from structures that the learned potential PET-MAD proposed. Each functional has its own relaxations. A ferroelectric cell's permittivity is that of one frozen domain. So a dopant or strain that makes it more polar can lower it here, and yet raise it at room temperature, by bringing the Curie point nearer. No such permittivity has a check against measurements. Of the checks against measurements that bear on such cells, r²SCAN+rVV10 passed 2 and missed none, as the members' records say."}, {"for": ["Ti"], "about": "DFT in VASP at 0 K, in small ordered cells, from structures that the learned potential PET-MAD proposed. Each functional has its own relaxations. A ferroelectric cell's permittivity is that of one frozen domain. So a dopant or strain that makes it more polar can lower it here, and yet raise it at room temperature, by bringing the Curie point nearer. No such permittivity has a check against measurements. Of the checks against measurements that bear on such cells, r²SCAN+rVV10 passed 2 and missed 2, as the members' records say. Undoped SrTiO₃ is slightly ferroelectric here in r²SCAN+rVV10 and PBEsol, but not in the LDA, so a change that undoes this can raise its permittivity. The real crystal isn't polar even when cold, because of its ions' quantum motion, which is left out here."}], "members": [{"member": "Ce", "r²SCAN+rVV10": 38.7, "PBEsol": 37.9, "LDA": 41.3}, {"member": "Ge", "note": "Its own record lists a doubt.", "r²SCAN+rVV10": 50.2, "PBEsol": 44.5, "LDA": 49.9}, {"member": "Hf", "r²SCAN+rVV10": 36.4, "PBEsol": 33.3, "LDA": 36.0}, {"member": "Sn", "r²SCAN+rVV10": 62.4, "PBEsol": 58.4, "LDA": 62.4}, {"member": "Ti", "note": "By formal charges, its ions' shifts give a polarisation in µC/cm² of 8.6 in r²SCAN+rVV10, 13.5 in PBEsol and 0 in the LDA. Its own record lists a doubt.", "r²SCAN+rVV10": 1.5, "PBEsol": 3.1, "LDA": 1.5}, {"member": "Zr", "r²SCAN+rVV10": 29.1, "PBEsol": 26.8, "LDA": 30.5}], "agreement": {"margin": 0.6, "all methods": {"on_each_member's_sign": {"agree": 6, "disagree": 0}, "on_each_pair's_order": {"agree": 15, "disagree": 0}}, "PBEsol against r²SCAN+rVV10": {"on_each_member's_sign": {"agree": 6, "disagree": 0}, "on_each_pair's_order": {"agree": 15, "disagree": 0}, "mean_difference": -2.38, "mean_absolute_difference_as_percent_of_the_mean_size": 8.0, "mean_absolute_difference_in_changes_between_members_as_percent_of_their_mean_size": 12.7}, "LDA against r²SCAN+rVV10": {"on_each_member's_sign": {"agree": 6, "disagree": 0}, "on_each_pair's_order": {"agree": 15, "disagree": 0}, "mean_difference": 0.55, "mean_absolute_difference_as_percent_of_the_mean_size": 2.2, "mean_absolute_difference_in_changes_between_members_as_percent_of_their_mean_size": 5.4}}}, {"quantity": "the permittivity between fields of ±1 MV/cm along the most polarisable axis", "methods_and_checks": [{"for": ["Ce", "Ge", "Hf", "Sn", "Zr"], "about": "DFT in VASP at 0 K, in small ordered cells, from structures that the learned potential PET-MAD proposed. Each functional has its own relaxations. For such cells it has no check against measurements."}, {"for": ["Ti"], "about": "DFT in VASP at 0 K, in small ordered cells, from structures that the learned potential PET-MAD proposed. Each functional has its own relaxations. Of the checks against measurements that bear on such cells, r²SCAN+rVV10 passed none and missed 1, as the members' records say."}], "members": [{"member": "Ce", "r²SCAN+rVV10": 33.3, "PBEsol": 33.9, "LDA": 31.0}, {"member": "Ge", "note": "Its own record lists a doubt.", "r²SCAN+rVV10": 20.1, "PBEsol": 23.4, "LDA": 20.4}, {"member": "Hf", "r²SCAN+rVV10": 28.1, "PBEsol": 31.4, "LDA": 29.2}, {"member": "Sn", "r²SCAN+rVV10": 16.3, "PBEsol": 18.0, "LDA": 16.7}, {"member": "Ti", "note": "The field switches it in r²SCAN+rVV10 and PBEsol. Its own record lists a doubt.", "r²SCAN+rVV10": 239.0, "PBEsol": 267.0, "LDA": 195.0}, {"member": "Zr", "r²SCAN+rVV10": 35.9, "PBEsol": 39.4, "LDA": 35.1}], "agreement": {"margin": 5.8, "all methods": {"on_each_member's_sign": {"agree": 6, "disagree": 0}, "on_each_pair's_order": {"agree": 12, "disagree": 0, "too_close_to_tell": 3}}, "PBEsol against r²SCAN+rVV10": {"on_each_member's_sign": {"agree": 6, "disagree": 0}, "on_each_pair's_order": {"agree": 12, "disagree": 0, "too_close_to_tell": 3}, "mean_difference": 6.73, "mean_absolute_difference_as_percent_of_the_mean_size": 10.8, "mean_absolute_difference_in_changes_between_members_as_percent_of_their_mean_size": 12.2}, "LDA against r²SCAN+rVV10": {"on_each_member's_sign": {"agree": 6, "disagree": 0}, "on_each_pair's_order": {"agree": 12, "disagree": 0, "too_close_to_tell": 3}, "mean_difference": -7.55, "mean_absolute_difference_as_percent_of_the_mean_size": 13.1, "mean_absolute_difference_in_changes_between_members_as_percent_of_their_mean_size": 20.1}}}, {"quantity": "the gap, in eV", "methods_and_checks": ["DFT in VASP at 0 K, in small ordered cells, from structures that the learned potential PET-MAD proposed. Each functional has its own relaxations, but for the hybrids and any G₀W₀, which are on the r²SCAN+rVV10 structures. Of the checks against measurements that bear on such cells, HSE06 passed 1 and missed none, as the members' records say."], "members": [{"member": "Ce", "r²SCAN+rVV10": 2.55, "PBEsol": 2.3, "LDA": 2.29, "HSE06": 4.21, "dielectric-dependent hybrid": 4.34}, {"member": "Ge", "note": "Its own record lists a doubt.", "r²SCAN+rVV10": 0.96, "PBEsol": 0.71, "LDA": 0.9, "HSE06": 2.1, "dielectric-dependent hybrid": 2.38, "G₀W₀": 2.37}, {"member": "Hf", "r²SCAN+rVV10": 4.78, "PBEsol": 4.18, "LDA": 4.14, "HSE06": 5.86, "dielectric-dependent hybrid": 6.39}, {"member": "Sn", "r²SCAN+rVV10": 2.67, "PBEsol": 2.01, "LDA": 2.27, "HSE06": 3.63, "dielectric-dependent hybrid": 4.14}, {"member": "Ti", "note": "Its own record lists a doubt.", "r²SCAN+rVV10": 2.38, "PBEsol": 2.12, "LDA": 1.98, "HSE06": 3.49, "dielectric-dependent hybrid": 3.42}, {"member": "Zr", "r²SCAN+rVV10": 4.3, "PBEsol": 3.76, "LDA": 3.8, "HSE06": 5.35, "dielectric-dependent hybrid": 5.77}], "agreement": {"margin": 0.02, "all methods": {"on_each_member's_sign": {"agree": 6, "disagree": 0}, "on_each_pair's_order": {"agree": 13, "disagree": 2}}, "PBEsol against r²SCAN+rVV10": {"on_each_member's_sign": {"agree": 6, "disagree": 0}, "on_each_pair's_order": {"agree": 13, "disagree": 2}, "mean_difference": -0.427, "mean_absolute_difference_as_percent_of_the_mean_size": 14.5, "mean_absolute_difference_in_changes_between_members_as_percent_of_their_mean_size": 13.5}, "LDA against r²SCAN+rVV10": {"on_each_member's_sign": {"agree": 6, "disagree": 0}, "on_each_pair's_order": {"agree": 14, "disagree": 0, "too_close_to_tell": 1}, "mean_difference": -0.377, "mean_absolute_difference_as_percent_of_the_mean_size": 12.8, "mean_absolute_difference_in_changes_between_members_as_percent_of_their_mean_size": 14.5}, "HSE06 against r²SCAN+rVV10": {"on_each_member's_sign": {"agree": 6, "disagree": 0}, "on_each_pair's_order": {"agree": 14, "disagree": 1}, "mean_difference": 1.17, "mean_absolute_difference_as_percent_of_the_mean_size": 39.7, "mean_absolute_difference_in_changes_between_members_as_percent_of_their_mean_size": 15.2}, "dielectric-dependent hybrid against r²SCAN+rVV10": {"on_each_member's_sign": {"agree": 6, "disagree": 0}, "on_each_pair's_order": {"agree": 14, "disagree": 1}, "mean_difference": 1.47, "mean_absolute_difference_as_percent_of_the_mean_size": 49.9, "mean_absolute_difference_in_changes_between_members_as_percent_of_their_mean_size": 17.3}}}]}